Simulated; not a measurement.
{"formula": "LiH", "space_group": "Fm-3m", "property": "the band gap in LAK, TASK, mTASK or HLE17, semilocal stand-ins for a hybrid", "method": {"name": "a meta-GGA made for gaps, starting from the crystal as relaxed in r²SCAN", "program": "VASP 6.6.1", "settings": {"functional": "mTASK"}, "run_in": "mTASK", "in_general": "Each meta-GGA is self-consistent on the ground state's structure and magnetic order, without spin–orbit coupling. In our tests against measured gaps, mean errors for s–p semiconductors and wide-gap insulators were: TASK +0.1 and −0.5 eV, mTASK +0.4 and +0.5, LAK −0.2 and −2.4, HLE17 −0.3 and −1.7, and r²SCAN −0.6 and −2.5. All were low for oxides with empty d shells, and TASK averaged −0.7 in oxides and fluorides. VASP gives the levels, and our own scripts find the band edges. Any check in GPAW calls Libxc through a wrapper of our own for LAK and HLE17, and makes some of its PAW files afresh."}, "values": {"band_gap_in_mTASK_in_eV": 8.5, "excess_of_the_least_direct_gap_over_the_band_gap_in_mTASK_in_eV": 0}, "structure": {"cell": {"a": 4.006}, "sites": [["Li", "4a", 0, 0, 0], ["H", "4b", 0.5, 0.5, 0.5]], "relaxed_in": "r²SCAN", "starting_structure": "a measured one, of the deuterated compound, from the Crystallography Open Database"}, "notes_on_the_results": {"notes": ["Band gap in mTASK, by VASP, on the structure that r²SCAN gave: 8.50 eV, direct, at X.", "Band gap in r²SCAN itself, by our DFT code in the ground state: 3.63 eV, direct, at X."]}, "run_times": {"this_calculation": ["VASP, mTASK ground state and band-edge search (2 atoms, 8×8×8 k-mesh): 20 s on 16 vCPUs (AMD EPYC)."]}}